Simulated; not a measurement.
{"formula": "Sr3Zn4Al4", "space_group": "I-43m", "property": "orbital make-up of the electronic states", "method": {"name": "r²SCAN, with Löwdin's projections of the states", "program": "our DFT code", "known_error": "In our tests on 61 crystals, our DFT code and VASP agreed within 0.05 eV on a centre and 1 point on a share nine times in ten, but another choice of orbitals often changes a share by 10 to 60% of itself, and typically moves a centre by 0.1 eV, or by 0.3 for an early metal's d and 0.7 for a metal's p."}, "notes": ["Our DFT code projects the states on free atoms' orbitals, made orthogonal by Löwdin's method, and our own script averages over energy, so counts and shares are approximate.", "A shell's centre is the mean energy of the middle 80% of its filled states, over all its element's atoms, and its marks are the means around their 10% and 90% points. Its count includes its share of the bonds, so a formally empty shell has one too.", "In our tests against measurement (in arXiv:1505.05245 and arXiv:2007.11150), r²SCAN put the d states of Zn and Cd 1.6 to 3.2 eV too high.", "Energies are from the Fermi level, and states are counted down to −17 eV. A shell may have gaps between its marks, so its centre is a mean and needn't be a level. Weight in a distant band can pull a mark far out, and the centre too.", "Densities of states are of both spins, and are converged to about 5%, except beside narrow peaks and in dips. Those at the Fermi level are averaged over about 0.1 eV, so beside a steep edge they take in its tail.", "The rest of the states lies in shells that aren't named, such as most elements' outer s, or in no orbital, as between the atoms. Most metals' empty p shells aren't projected on, so their neighbours' counts and shares take in part of that weight.", "The empty d shell of Sr is projected on for the shares, and not for the counts.", "The d shell of Sr is wide enough to take in part of the neighbours' states, so its weight at the Fermi level can be too high."], "structure": {"cell": {"a": 7.98}, "sites": [["Sr", "6b", 0, 0.5, 0.5], ["Zn", "8c", 0.1866, 0.1866, 0.1866], ["Al", "8c", 0.3674, 0.3674, 0.3674]], "relaxed_in": "r²SCAN", "starting_structure": "a calculated one from the Alexandria database"}, "values": {"filled_shells": {"Zn 3d": {"electrons_per_atom": 9.9, "centre_eV": -7.55, "lower_mark_eV": -7.8, "upper_mark_eV": -7.4}, "Al 3p": {"electrons_per_atom": 3.1, "centre_eV": -2.59, "lower_mark_eV": -6.5, "upper_mark_eV": -0.5}}, "states_at_the_fermi_level_per_eV_per_atom": 0.4, "mean_states_per_eV_per_atom_in_ranges_from_the_fermi_level": {"−1.5 to 0 eV": 0.43, "−0.3 to 0 eV": 0.42, "0 to 0.3 eV": 0.34, "0 to 1.5 eV": 0.31}, "shares_at_the_fermi_level_percent": {"Sr 4d": 36, "Al 3p": 32, "Zn 3d": 1, "the rest": 31}, "states_at_the_fermi_level_per_eV_per_atom_of_its_element": {"Sr 4d": 0.52, "Zn 3d": 0.012, "Al 3p": 0.35}}, "ground_state": {"method": "r²SCAN", "program": "our DFT code", "energy_above_hull_meV_per_atom": 64, "magnetic_order": "none"}, "notes_on_the_results": {"notes": ["Within 1.5 eV of the Fermi level the density of states, per eV and atom and averaged over about 0.1 eV, is highest (0.92) at −0.70 eV. It stays above half of that from −0.93 to −0.48 eV. Within 1.5 eV of the Fermi level it is lowest (0.022) at −1.10 eV."]}, "run_times": {"this_property": ["Our DFT code, r²SCAN single point with density of states, 2 runs (11 atoms, 7×7×7 k-mesh, 12×12×12 k-mesh for the density of states): 17 s each on 16 vCPUs (AMD EPYC).", "Of these, the runs added for the analysis of the shells (methods run: r²SCAN) used 4.5 vCPU-minutes.", "Of these, the runs added for the analysis of the Fermi level (methods run: r²SCAN) used 4.5 vCPU-minutes.", "A calculation may also rest on runs that weren't added for it."]}}